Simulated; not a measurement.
{"what": "Modifying a surface, as before an etch: added N, on bare Cu(111)", "coverage": "3 N atoms in the cell, which is 4.6 per nm², or 1/4 for each (1×1) cell of the unreconstructed face", "series": "The coverage changes, through 1, 3, 4, 6, 9 and 12 in the cell.", "method": "Plane-wave PAW DFT in our DFT code, with a smooth cutoff centred on 570 eV, a shifted 4×4 mesh, a dipole correction, and Gaussian smearing of 0.2 eV, extrapolated to zero. Slabs and gases were relaxed in r²SCAN+rVV10. RPBE and rev-vdW-DF2 are single points on the r²SCAN+rVV10 structures and lattice, and of those only rev-vdW-DF2 has dispersion. The cell keeps the untreated lattice, so a modified layer can be strained. Energies have no zero-point, thermal or spin–orbit terms, and none is a barrier. Each slab's energy had a search for lower electronic states, spin-polarised ones included. Each gas is the lowest of a few shapes, in each functional's own lowest spin, which needn't be the measured ground state.", "starting_surface": "Cu₆₀, over 65.9 Å². The slab was cut from the bulk crystal, with 5 atomic layers. The lowest 2 are held at the bulk's places.", "search": "Basin hopping with short anneals, on the learned potentials PET-MAD-XS and PET-MAD-S (1.6), which have no spin, tried 5,702 structures, with the added atoms on the surface, in its bonds and beneath it. The lowest structures on like materials and with other added elements were also tried here, first on a learned potential. The surface's own atoms could move, but none was added or lost. A structure didn't count if a molecule had come off, if two like added atoms had bonded, if one lay among the held atoms, or if it stood over 6 Å above the starting top. DFT calculated 17 of them and relaxed 6, with PET-MAD-S choosing the optimiser's steps. DFT ranked them without spin, apart from the few that had a search for lower states, and then tried 13 of the others again with spin. The lowest in this cell needn't be the real surface's form, nor one that it can reach.", "known_errors": "This kind's check against measurements passed for structures, and missed for energies and levels. In r²SCAN+rVV10, 25 bond lengths of adatoms on metals, Si and Ge were off by a mean 1.3% (0.03 Å), and the commonest site was right in all 30 layers, though for I on Ni(100) the lowest structure was a rebuilt one, and not the measured overlayer. It overbound H, O, Cl and I on metals by a mean 12% of the bond to the free atom (0.41 eV in 14 cases, against a mark of 8%), and by 28% in the four with a halogen. On those 14, rev-vdW-DF2 erred by 12% and RPBE by 5%. They take the lowest calculated coverage, which can be below the measured one. In r²SCAN+rVV10, eight changes of a work function, ionisation energy or electron affinity were off by a mean 38% (0.51 eV, against a mark of 25%), and 11 of 12 measured signs were right. The largest error was 87% (2.6 eV), for O on diamond, where the search found a rebuilt layer that the real surface needn't have. Against nine measured enthalpies of reactions among main-group gases, the bare electronic energies were off by a mean 2% (0.16 eV) in r²SCAN+rVV10, 8% in RPBE, 5% in rev-vdW-DF2 and 2% in HSE06. Against four of tungsten's fluorides, which also lack spin–orbit coupling, r²SCAN+rVV10 overbound by a mean 7% (0.9 eV). Removal energies haven't been checked against measurements, and aren't etch rates. They can jump by several eV between coverages, with how well the hole heals. Of about 1,600 whose remaining atoms another calculation also reached, a fifth were over 10% lower with the rest in its lowest known form. RPBE's removal energies can be far below the others'. In one test each on Si, TiN and HfO₂, relaxing the slabs in RPBE at its own volume raised them by 1, 5 and 19% (up to 0.65 eV), which closed under a fifth of that difference. A second search, twice as hard and from another seed, ended over 0.05 eV a cell above or below the first in 3 of 78 plain overlayers, and in 33 of 76 rebuilt layers. Those 33 differed by a median 3% of the mean reaction energy (0.04 eV), and four by over 10%. On the same structures and one k-point, VASP differed from our DFT code by a mean 0.7% in both 173 reaction energies (0.01 eV) and 100 removal energies (0.03 eV). Lower structures can still have been missed. A rebuilt layer's shift of levels depends on the structure that its search ended in, which all the methods share. In 76 such layers a second search moved it by a mean 22% (0.24 eV) in r²SCAN+rVV10, and by up to 2 eV, with a change of sign. It moved 78 plain overlayers' shifts by a mean 4%, and seven of those by 0.05 to 0.5 eV.", "lowest_structure_in_r²SCAN+rVV10": "Back bonds broken in the cell: 6. Added atoms that lie beneath a neighbour: 0.", "reaction_energies_eV (negative is downhill)": [{"reaction": "1/2 N₂(g) → N(surface)", "mean_from_the_starting_surface": {"r²SCAN+rVV10": 0.92, "RPBE": 1.64, "rev-vdW-DF2": 1.14}, "methods_on_its_sign": "they agree", "mean_from_1_to_3_in_the_cell": {"r²SCAN+rVV10": 0.77, "RPBE": 1.52, "rev-vdW-DF2": 1.01}}, {"reaction": "N(g) → N(surface)", "mean_from_the_starting_surface": {"r²SCAN+rVV10": -3.88, "RPBE": -3.42, "rev-vdW-DF2": -4.01}, "methods_on_its_sign": "they agree"}, {"reaction": "NH₃(g) → N(surface) + 3/2 H₂(g)", "mean_from_the_starting_surface": {"r²SCAN+rVV10": 1.91, "RPBE": 2.44, "rev-vdW-DF2": 1.99}, "methods_on_its_sign": "they agree"}], "taking_off_an_atom": {"about": "The energy to take one atom of the surface into the gas, alone or with ligands from within 5 Å. PET-MAD-S ranked up to 12 unlike atoms that have enough within that reach, mostly with only their own and the nearest others, and DFT relaxed what the easiest of those left behind. That had no further search, so each value is an upper bound on its reaction's energy in this cell. A lone atom was taken from a modified site. Bonds and moves are net changes, since a like atom can drop into the hole. Only these products were tried.", "from_this_surface": [{"leaves_as": "Cu(g)", "its_unpaired_electrons_in_r²SCAN+rVV10": 1, "energy_eV": {"r²SCAN+rVV10": 4.71, "RPBE": 3.45, "rev-vdW-DF2": 4.05}, "methods_on_the_sign": "they agree", "bonds_cut": {"Cu–Cu": 6, "Cu–N": 1}, "net_bonds_gained_by_the_rest": {"Cu–N": 2, "Cu–Cu": 1}, "atoms_tried": 3, "largest_move_of_the_rest_Å": 1.25}], "from_the_starting_surface": [{"leaves_as": "Cu(g)", "its_unpaired_electrons_in_r²SCAN+rVV10": 1, "energy_eV": {"r²SCAN+rVV10": 5.08, "RPBE": 3.77, "rev-vdW-DF2": 4.41}, "methods_on_the_sign": "they agree", "bonds_cut": {"Cu–Cu": 9}, "atoms_tried": 1, "largest_move_of_the_rest_Å": 0.04}]}, "the_modified_layer": {"about": "All in r²SCAN+rVV10, as means over each group. For the surface's own atoms, two numbers are the values before and after the modification. Bonds are judged by distance. A back bond joins two of the starting surface's atoms, other than H and terminal groups, and counts as broken once it's 25% longer or another atom has gone into it. ICOHP (more negative for a stronger covalent bond, and not a bond energy) and the bond order ICOBI come from our DFT code's own, still provisional projection, and compare only between bonds of the same elements. Bader's charges are left out where their basins are in doubt. Löwdin's depend on the projection, and show only trends.", "added_atoms": [{"atoms": "3 N, bonded to 4 Cu", "height_over_those_Å": 0.53, "Bader_charge_e": -1.12, "Löwdin_charge_e": -1.22, "N–Cu": {"length_Å": 1.859, "range_Å": [1.81, 1.9], "ICOHP_eV": -3.06, "ICOBI": 0.39}}], "lowest_and_highest_added_atom_over_the_starting_top_Å": [0.84, 0.84], "mean_distance_to_the_nearest_like_added_atom_Å": {"N": 3.62}, "the_surface's_atoms": [{"atoms": "6 Cu, bonded to 1 N of the added atoms", "rise_Å": 0.02, "Bader_charge_e": [-0.03, 0.24], "change_of_Löwdin_charge_e": 0.31, "back_bonds_an_atom": {"before": 9.0, "kept": 8.5, "broken": 0.5}, "kept_back_bonds": {"to": "Cu", "length_Å": [2.512, 2.527], "ICOHP_eV": [-0.85, -0.8], "ICOBI": [0.122, 0.111]}}, {"atoms": "3 Cu, bonded to 2 N of the added atoms", "rise_Å": 0.59, "Bader_charge_e": [-0.03, 0.53], "change_of_Löwdin_charge_e": 0.53, "back_bonds_an_atom": {"before": 9.0, "kept": 7.0, "broken": 2.0}, "kept_back_bonds": {"to": "Cu", "length_Å": [2.513, 2.625], "ICOHP_eV": [-0.86, -0.53], "ICOBI": [0.124, 0.07]}}], "broken_back_bonds_in_the_cell": 6}, "levels_eV": {"work_function_before_and_after": {"r²SCAN+rVV10": [4.95, 5.2], "RPBE": [4.66, 4.88], "rev-vdW-DF2": [5.06, 5.32]}, "its_change": {"r²SCAN+rVV10": 0.25, "RPBE": 0.22, "rev-vdW-DF2": 0.26}}, "other_structures": {"others_that_r²SCAN+rVV10_relaxed_to_within_0.01_to_0.2_eV_a_cell": 2, "some_with_other_sites_or_bonds (which needn't be the next lowest)": [{"r²SCAN+rVV10_energy_above_this_one_eV_a_cell": 0.07, "added_atoms": "2 N bonded to 4 Cu; 1 N bonded to 5 Cu. Broken bonds of the surface's own: 6."}, {"r²SCAN+rVV10_energy_above_this_one_eV_a_cell": 0.58, "added_atoms": "3 N bonded to 3 Cu, in an fcc hollow. Broken bonds of the surface's own: 0."}]}, "structure": {"about": "Relaxed in r²SCAN+rVV10, in Cartesian Å, and without its 36 deepest atoms.", "cell": [[8.721, 0.0, 0.0], [-4.36, 7.553, 0.0], [0.0, 0.0, 28.0]], "added": ["N 1.67 1.26 11.04", "N 4.62 5.48 11.03", "N 6.80 0.81 11.03"], "others": ["Cu 3.23 6.65 10.79", "Cu -0.21 1.42 10.79", "Cu -3.02 7.02 10.78", "Cu 3.70 4.03 10.24", "Cu 6.00 2.32 10.24", "Cu 3.37 1.18 10.23", "Cu 1.63 2.86 10.20", "Cu 1.06 7.53 10.19", "Cu -2.70 4.70 10.19", "Cu -0.59 3.73 10.08", "Cu 1.42 5.17 10.08", "Cu -0.83 6.19 10.08", "Cu 0.73 1.26 8.25", "Cu 5.09 6.28 8.25", "Cu 2.89 7.55 8.25", "Cu 5.03 1.25 8.15", "Cu 5.11 3.72 8.15", "Cu 2.93 2.55 8.15", "Cu 7.29 2.48 8.14", "Cu -1.50 7.54 8.14", "Cu 2.92 5.06 8.14", "Cu -1.46 4.98 8.07", "Cu 0.68 6.32 8.07", "Cu 0.77 3.79 8.07"]}, "run_times": ["r²SCAN+rVV10 relaxation of the starting surface in our DFT code, with other functionals' single points (60 atoms): 831 s on 16 vCPUs (AMD EPYC).", "r²SCAN+rVV10 relaxations of a gas in our DFT code, with other functionals' single points, 5 runs (1 to 4 atoms): 29 to 352 s each on 8 vCPUs (AMD EPYC, Intel Xeon).", "relaxations with the treatment undone, on the learned potential PET-MAD-S (1.6): 27 s on 32 vCPUs (Intel Xeon).", "r²SCAN+rVV10 relaxations of the surfaces that products leave behind, in our DFT code, with other functionals' single points, 2 runs (59 to 62 atoms): 465 to 525 s each on 32 vCPUs (AMD EPYC).", "basin hopping on the learned potentials PET-MAD-XS and PET-MAD-S (1.6), 2 runs (63 atoms): 554 to 637 s each on 16 vCPUs (AMD EPYC).", "r²SCAN+rVV10 relaxations of a coverage's candidates in our DFT code, with other functionals' single points, 3 runs (63 atoms): 1,134 to 3,567 s each on 32 vCPUs (AMD EPYC, AMD EPYC 9755, Intel Xeon).", "relaxations with a learned potential, and not DFT, 2 runs (63 atoms): 1 s each on one shared H100."]}